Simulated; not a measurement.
{"material": "amorphous Sr₀.₆Ti₀.₄O₁.₀₂N₀.₂₅ on 4H-SiC", "family": "amorphous insulators on GaN and silicon carbide", "design": {"channel": "4H-SiC", "host": "Sr", "guest": "Ti", "share": 0.4, "nitrogen": 0.2}, "what": "one cell of amorphous Sr₀.₆Ti₀.₄O₁.₀₂N₀.₂₅", "formula": "Sr27Ti18N12O45", "method": "Quenched from the melt with the learned potential PET-MAD, which also gave the vibrations, and relaxed with its cell in r²SCAN (our DFT code). The gap with vibrations is from one snapshot, so its difference from the gap at rest is noisy. A gap is at Γ. It passes over one filled level for every 20 anions, and up to as many empty ones that are spread over fewer than ten atoms. The optical permittivity is from r²SCAN in VASP.", "check_against_measurements": {"summary": "Barriers for holes were compared with 18 photoemission values from three groups, mostly of simple oxides on GaN. A change of insulator within one group's values was 0.63 eV off, against 1.03 eV for predicting no change, but among the metal oxides alone it was hardly better than predicting no change. Barriers for electrons failed the same check (1.6 eV off, no better than no change), and oxynitrides, the interface's own dipole and the other properties are unchecked.", "properties": {"barrier for holes": {"bar": "missed, with an error in a change of 0.63 eV, where 0.5 was allowed and predicting no change gives 1.03", "least_change_taken_as_resolved": "0.65 eV"}}, "failed": {"barrier for electrons": "an error in a change of 1.63 eV, against a bar of 0.50 and 1.60 for predicting no change"}}, "known_limit": "Against 12 measured cases on GaN and SiC, ten of this method's conduction edges were within about 0.8 eV, as often high as low. MgO's was about 3 eV too low, and that of an oxide of Al and Ti 1.5 eV too high. So a change in the barrier for electrons between insulators was no better than predicting none.", "caveats": ["By our own rule, a cell is partly crystallised if its cations' strongest Bragg peak is over half a perfect crystal's. Glassy ones have 0.15 to 0.4 of it, and some lie between.", "The hybrid's gaps of these glasses can miss those of real films by about 2 eV either way. Silica's is 9.9 eV against a measured 8.9 (Afanas'ev and Stesmans, 2000), and MgO's barriers on GaN are 2.3 eV for holes and 0.1 for electrons, against a measured 1.2 and 2.8 (Supardan and colleagues, 2019)."], "quench_ps": 13.8, "partly_crystallised": false, "density_g_cm3": 3.92, "optical_permittivity_zz": 3.761, "gap_ev": {"r2scan": 3.173, "hse06": 4.054, "dielectric_dependent_pbe0": 4.911, "dielectric_dependent_pbe0_with_vibrations": 4.761}, "cations": {"Sr": {"anions_around": 5.852, "median_bond_angstrom": 2.587}, "Ti": {"anions_around": 4.111, "median_bond_angstrom": 1.858}}, "largest_force_left_ev_angstrom": 0.054, "structure_from_learned_potential": {"lattice_angstrom": [[12.073, 0.0, 0.0], [0.0, 12.073, 0.0], [0.0, 0.0, 12.073]], "sites_fractional": [["O", 0.319, 0.0101, 0.2778], ["Sr", 0.6516, 0.7223, 0.3522], ["Sr", 0.6719, 0.0217, 0.0151], ["Sr", 0.8982, 0.5362, 0.3891], ["Ti", 0.0855, 0.7023, 0.5317], ["O", 0.7367, 0.2037, 0.9088], ["Ti", 0.421, 0.0901, 0.0037], ["Sr", 0.9138, 0.9391, 0.4776], ["Sr", 0.0182, 0.439, 0.6778], ["Ti", 0.8273, 0.7033, 0.1356], ["O", 0.5121, 0.5954, 0.4169], ["N", 0.7532, 0.833, 0.0949], ["Sr", 0.3784, 0.8274, 0.0205], ["Sr", 0.974, 0.1433, 0.2741], ["O", 0.7812, 0.8332, 0.6643], ["O", 0.8881, 0.383, 0.0039], ["O", 0.1304, 0.4955, 0.829], ["O", 0.9852, 0.7391, 0.1288], ["Sr", 0.3469, 0.1805, 0.7671], ["O", 0.6484, 0.308, 0.4974], ["Sr", 0.543, 0.9809, 0.5554], ["Sr", 0.2824, 0.4977, 0.6851], ["O", 0.9466, 0.7711, 0.8375], ["O", 0.5248, 0.1197, 0.89], ["N", 0.7581, 0.6428, 0.5073], ["Ti", 0.984, 0.8862, 0.744], ["O", 0.91, 0.2939, 0.7466], ["Ti", 0.5011, 0.4317, 0.8343], ["O", 0.3659, 0.3786, 0.8385], ["Sr", 0.8216, 0.2177, 0.5758], ["N", 0.4743, 0.9973, 0.1077], ["O", 0.5077, 0.8739, 0.3709], ["Sr", 0.7785, 0.4114, 0.8411], ["N", 0.6763, 0.0923, 0.6873], ["Ti", 0.7797, 0.9801, 0.7265], ["N", 0.357, 0.4511, 0.1435], ["O", 0.6518, 0.0049, 0.2445], ["Sr", 0.6714, 0.1977, 0.3213], ["O", 0.1531, 0.1967, 0.8696], ["Ti", 0.8265, 0.6779, 0.6287], ["N", 0.9126, 0.0214, 0.6711], ["Ti", 0.5362, 0.2875, 0.5957], ["Sr", 0.2055, 0.3791, 0.9724], ["O", 0.5406, 0.7853, 0.8883], ["Ti", 0.9761, 0.3868, 0.1263], ["O", 0.153, 0.2105, 0.3759], ["Sr", 0.2002, 0.5792, 0.2415], ["O", 0.8376, 0.1098, 0.4089], ["O", 0.1798, 0.3267, 0.6011], ["Sr", 0.74, 0.7481, 0.8792], ["O", 0.9921, 0.3745, 0.4776], ["N", 0.0741, 0.933, 0.297], ["Ti", 0.4573, 0.3613, 0.0931], ["N", 0.0852, 0.9597, 0.8271], ["O", 0.5591, 0.4296, 0.9744], ["O", 0.4984, 0.1058, 0.3725], ["O", 0.5621, 0.3411, 0.2048], ["N", 0.5904, 0.3301, 0.7471], ["O", 0.441, 0.3961, 0.5672], ["Sr", 0.0767, 0.154, 0.6853], ["O", 0.7642, 0.5864, 0.7353], ["O", 0.7668, 0.6074, 0.2363], ["O", 0.1065, 0.0444, 0.0531], ["O", 0.4867, 0.5683, 0.7594], ["O", 0.3687, 0.2294, 0.0572], ["Sr", 0.2482, 0.8757, 0.6856], ["Sr", 0.2223, 0.1593, 0.1835], ["Sr", 0.4336, 0.4296, 0.3558], ["Ti", 0.1381, 0.3423, 0.4547], ["N", 0.8517, 0.8295, 0.3049], ["O", 0.2444, 0.0667, 0.6517], ["Sr", 0.6052, 0.5341, 0.5821], ["Ti", 0.6345, 0.1836, 0.8054], ["O", 0.4598, 0.16, 0.6001], ["Sr", 0.3022, 0.1055, 0.4713], ["O", 0.3241, 0.7413, 0.8358], ["Sr", 0.9628, 0.909, 0.0105], ["O", 0.9723, 0.6166, 0.5913], ["O", 0.2251, 0.4463, 0.3904], ["Sr", 0.3786, 0.7312, 0.4582], ["Ti", 0.2262, 0.8945, 0.3194], ["O", 0.0568, 0.2625, 0.1141], ["Sr", 0.0187, 0.6127, 0.9445], ["N", 0.0588, 0.6919, 0.3797], ["Ti", 0.4894, 0.991, 0.2763], ["O", 0.2779, 0.7699, 0.2508], ["O", 0.0757, 0.4993, 0.1072], ["O", 0.258, 0.8936, 0.4663], ["O", 0.4563, 0.8074, 0.6483], ["Ti", 0.1715, 0.0514, 0.9201], ["O", 0.8559, 0.0442, 0.1321], ["O", 0.05, 0.8341, 0.6105], ["O", 0.8025, 0.9563, 0.8741], ["Sr", 0.7196, 0.4522, 0.1228], ["Ti", 0.4576, 0.7282, 0.7801], ["Sr", 0.9386, 0.1955, 0.9361], ["N", 0.3194, 0.0092, 0.9234], ["O", 0.221, 0.6608, 0.5771], ["Ti", 0.7828, 0.9342, 0.2112], ["O", 0.8778, 0.3757, 0.24], ["O", 0.8152, 0.6143, 0.0123], ["Ti", 0.0027, 0.7982, 0.277]]}, "structure_after_r2scan": {"lattice_angstrom": [[12.49, 0.068, 0.014], [0.068, 11.745, -0.154], [0.014, -0.154, 11.886]], "sites_fractional": [["O", 0.3175, 0.0052, 0.2783], ["Sr", 0.6418, 0.7188, 0.3452], ["Sr", 0.6717, 0.0339, 0.0319], ["Sr", 0.896, 0.5397, 0.3826], ["Ti", 0.0814, 0.7001, 0.5253], ["O", 0.7351, 0.2246, 0.9205], ["Ti", 0.4259, 0.0882, 0.0102], ["Sr", 0.9225, 0.9461, 0.4772], ["Sr", 0.0217, 0.4507, 0.6709], ["Ti", 0.822, 0.7007, 0.1296], ["O", 0.51, 0.5899, 0.416], ["N", 0.748, 0.8342, 0.0997], ["Sr", 0.3753, 0.82, 0.0326], ["Sr", 0.9728, 0.1548, 0.2711], ["O", 0.7558, 0.8456, 0.6529], ["O", 0.9028, 0.3917, 0.9939], ["O", 0.1329, 0.4978, 0.8278], ["O", 0.9736, 0.7386, 0.1184], ["Sr", 0.3537, 0.171, 0.7727], ["O", 0.6489, 0.3062, 0.5007], ["Sr", 0.5657, 0.951, 0.5784], ["Sr", 0.2832, 0.4953, 0.6898], ["O", 0.93, 0.779, 0.8266], ["O", 0.5296, 0.1183, 0.8963], ["N", 0.7493, 0.64, 0.4987], ["Ti", 0.9958, 0.8857, 0.7423], ["O", 0.9082, 0.3115, 0.7416], ["Ti", 0.5, 0.431, 0.8347], ["O", 0.3697, 0.3745, 0.8447], ["Sr", 0.8192, 0.226, 0.5799], ["N", 0.4813, 0.9929, 0.1142], ["O", 0.4996, 0.8828, 0.3869], ["Sr", 0.7758, 0.4294, 0.8424], ["N", 0.6899, 0.1006, 0.693], ["Ti", 0.7858, 0.9845, 0.7334], ["N", 0.3641, 0.4575, 0.1455], ["O", 0.6491, 0.9974, 0.2646], ["Sr", 0.6711, 0.1989, 0.3224], ["O", 0.1519, 0.1933, 0.8665], ["Ti", 0.8129, 0.6858, 0.6207], ["N", 0.9219, 0.0228, 0.6874], ["Ti", 0.5393, 0.2719, 0.597], ["Sr", 0.2071, 0.38, 0.9718], ["O", 0.5348, 0.7844, 0.8927], ["Ti", 0.9821, 0.3926, 0.1216], ["O", 0.1551, 0.1984, 0.3826], ["Sr", 0.2066, 0.5731, 0.2412], ["O", 0.8419, 0.1144, 0.4103], ["O", 0.1793, 0.3308, 0.6025], ["Sr", 0.729, 0.756, 0.8799], ["O", 0.0053, 0.3838, 0.4666], ["N", 0.0742, 0.9301, 0.2887], ["Ti", 0.4606, 0.3651, 0.0897], ["N", 0.0989, 0.9402, 0.8339], ["O", 0.5589, 0.4364, 0.9743], ["O", 0.4866, 0.1333, 0.3524], ["O", 0.5662, 0.3409, 0.1988], ["N", 0.5914, 0.3293, 0.7478], ["O", 0.4402, 0.3762, 0.5697], ["Sr", 0.0899, 0.1565, 0.6762], ["O", 0.7522, 0.596, 0.7279], ["O", 0.7631, 0.6038, 0.2296], ["O", 0.0999, 0.0479, 0.0541], ["O", 0.485, 0.5648, 0.7542], ["O", 0.3722, 0.2293, 0.0632], ["Sr", 0.2486, 0.8658, 0.685], ["Sr", 0.2236, 0.1579, 0.1852], ["Sr", 0.4363, 0.4137, 0.3552], ["Ti", 0.1453, 0.3402, 0.4523], ["N", 0.8555, 0.8285, 0.3091], ["O", 0.2493, 0.0623, 0.6547], ["Sr", 0.6042, 0.5259, 0.5782], ["Ti", 0.6382, 0.188, 0.8157], ["O", 0.4732, 0.1356, 0.6067], ["Sr", 0.3153, 0.096, 0.4741], ["O", 0.3246, 0.7335, 0.8398], ["Sr", 0.9544, 0.9175, 0.0126], ["O", 0.9596, 0.6291, 0.585], ["O", 0.2373, 0.4347, 0.3851], ["Sr", 0.3769, 0.728, 0.457], ["Ti", 0.2228, 0.8903, 0.3138], ["O", 0.0665, 0.2696, 0.1149], ["Sr", 0.0115, 0.6131, 0.9411], ["N", 0.0582, 0.6872, 0.371], ["Ti", 0.4868, 0.9977, 0.2802], ["O", 0.2795, 0.7657, 0.2384], ["O", 0.0773, 0.508, 0.1054], ["O", 0.2492, 0.8846, 0.4623], ["O", 0.4494, 0.801, 0.6496], ["Ti", 0.1711, 0.0479, 0.9242], ["O", 0.8468, 0.0492, 0.1447], ["O", 0.0569, 0.8402, 0.6021], ["O", 0.7875, 0.9668, 0.8844], ["Sr", 0.7235, 0.4389, 0.1172], ["Ti", 0.4544, 0.7244, 0.7838], ["Sr", 0.9359, 0.2035, 0.9131], ["N", 0.3176, 0.0107, 0.9388], ["O", 0.2094, 0.6503, 0.5738], ["Ti", 0.7805, 0.9345, 0.2225], ["O", 0.8823, 0.3743, 0.2329], ["O", 0.8074, 0.6116, 0.0004], ["Ti", 0.0006, 0.7956, 0.2703]]}, "run_times": ["r²SCAN and HSE06 on the channel's crystal in our DFT code (8 atoms): 8 s on 16 vCPUs (Intel Xeon).", "melt, quench and vibrations of the glass with PET-MAD, 6 runs (102 atoms): 1,226 to 2,129 s each on 4 vCPUs (AMD EPYC, Intel Xeon).", "r²SCAN relaxation of the glass in our DFT code, 6 runs (102 atoms): 245 to 1,221 s each on 16 vCPUs (Intel Xeon).", "levels of the glass in our DFT code, once with HSE06 and twice with dielectric-dependent PBE0, 6 runs (102 atoms): 461 to 1,799 s each on 16 vCPUs (Intel Xeon).", "melt and quench of the insulator on the channel with PET-MAD, 10 runs (281 atoms): 796 to 1,442 s each on 16 vCPUs (AMD EPYC, Intel Xeon).", "r²SCAN relaxation of the stack in our DFT code, 10 runs (377 atoms): 291 to 972 s each on 16 vCPUs (Intel Xeon)."]}